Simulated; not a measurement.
{"formula": "Sc3InO", "space_group": "Cm", "property": "Bader charges", "method": {"name": "r²SCAN, with Bader's analysis of the density", "program": "our DFT code", "known_error": "In our tests on over 100 crystals, our DFT code's and VASP's mean charges of an element differed by 0.01 e in the median, and by about 0.3 e at most, in perchlorates, where our DFT code's match a calculation with all the electrons."}, "notes": ["Sites are numbered by element in the order of the structure's list, and are given only where an element's atoms differ by 0.05 e or more.", "A Bader charge is not an oxidation state: in a salt it's usually smaller, and in an alloy it also counts how the atoms share the space.", "Our own script averages the atoms' charges, and gives any maximum of the density on a bond between two like atoms of a non-metal or metalloid to those atoms.", "Electrons between the atoms, as in an electride, count as an atom's unless the density has a maximum there."], "caution": "The crystal's structure or ground state is in some doubt; see the notes after the results.", "values": {"mean_charges_e": {"Sc": 1.24, "In": -2.07, "O": -1.53}, "charges_of_unlike_sites_e": {"Sc1": 1.31, "Sc2": 1.12, "Sc3": 1.39, "Sc4": 1.11, "O1": -1.47, "O2": -1.6}, "mean_basin_volumes_Å3": {"Sc": 14.3, "In": 38.7, "O": 12.7}, "electrons_outside_the_atoms_per_formula_unit": 0.12}, "structure": {"cell": {"a": 10.659, "b": 6.367, "c": 7.697, "beta": 133.25}, "sites": [["Sc", "2a", 0, 0, 0], ["Sc", "2a", 0.4327, 0, 0.338], ["Sc", "4b", 0.163, 0.2535, 0.8235], ["Sc", "4b", 0.2549, 0.2458, 0.5111], ["In", "2a", 0.5039, 0, 0.9971], ["In", "2a", 0.9303, 0, 0.3444], ["O", "2a", 0.1968, 0, 0.0114], ["O", "2a", 0.7102, 0, 0.6702]], "relaxed_in": "r²SCAN", "starting_structure": "a calculated one from the Alexandria database"}, "ground_state": {"method": "r²SCAN", "program": "our DFT code", "energy_above_hull_meV_per_atom": 90, "magnetic_order": "ferromagnetic", "kind_of_order_is_decided_in_this_method": false}, "notes_on_the_results": {"notes": ["The density has maxima away from the nuclei, whose 0.12 electrons per formula unit belong to no atom.", "The remaining notes are on the crystal's structure and ground state.", "The crystal lies 90 meV per atom above another structure of this formula, one from OQMD in space group Pm-3m.", "The magnetic order is undecided, since the lowest states are too close to rank with confidence. DFT often gives a metal weak moments that the real one lacks, so this one's may not be real."]}, "run_times": {"this_property": ["Our DFT code, r²SCAN single point with Bader charges (10 atoms, 500 k-points, spin-polarised): 2.3 min on 16 vCPUs (Intel Xeon)."]}}